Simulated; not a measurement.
{"material": "amorphous Ge₁₄Sb₅Te₈₁", "nominal_atomic_percent": {"Ge": 14.0, "Sb": 5.0, "Te": 81.0}, "how_its_cells_were_made": "A learned potential (a NEP) cooled 6 melts of about 100 atoms (starting temperature 1200 K) at 0.7 K/ps, under 0.3 GPa, and another, PET-MAD, annealed them. VASP, in r²SCAN+rVV10 without spin, then relaxed each glass's atoms and volume at 0 K. The melts were cooled under a load, which was chosen to bring six trial glasses near their measured densities. So fast a quench leaves more disorder than a real glass has, and the composition may really crystallise or unmix.", "cell": "Number 3 of 6. One cell's values scatter about the glass's.", "atoms_in_the_cell": {"Ge": 14, "Sb": 4, "Te": 80}, "structure": {"method": "A learned potential's quench, last relaxed in r²SCAN+rVV10 by our DFT code.", "cubic_cell_side_angstrom": 15.285, "positions_angstrom": {"Ge": [[13.74, 5.01, 8.34], [10.3, 4.66, 5.97], [8.54, 4.82, 0.16], [6.07, 11.75, 2.96], [6.61, 6.28, 9.96], [7.74, 12.06, 15.03], [13.22, 14.95, 3.31], [0.48, 14.76, 0.4], [9.38, 13.41, 2.93], [5.73, 6.34, 12.41], [2.04, 3.74, 6.24], [11.34, 13.35, 11.11], [2.84, 8.6, 13.52], [14.61, 9.39, 0.05]], "Sb": [[6.74, 2.1, 8.54], [10.91, 2.61, 2.72], [12.7, 6.09, 14.1], [2.02, 2.22, 13.42]], "Te": [[13.8, 9.34, 7.92], [0.98, 8.77, 3.77], [2.52, 13.28, 12.17], [5.38, 9.16, 4.24], [9.08, 7.86, 12.26], [8.21, 14.66, 15.05], [5.51, 13.28, 10.0], [8.31, 4.35, 9.29], [9.77, 13.15, 5.47], [10.84, 1.2, 9.31], [4.76, 9.15, 9.98], [1.97, 2.1, 4.21], [13.41, 7.98, 5.48], [11.17, 5.35, 3.63], [9.12, 11.06, 1.73], [14.56, 7.42, 1.72], [2.86, 9.74, 5.99], [3.57, 12.74, 3.14], [13.72, 2.21, 2.9], [7.79, 5.62, 6.28], [2.27, 9.46, 11.08], [10.43, 2.08, 6.04], [7.87, 3.86, 2.65], [3.2, 5.55, 11.89], [1.88, 10.41, 0.06], [4.75, 3.26, 10.22], [7.32, 9.55, 6.24], [4.48, 6.66, 8.45], [14.99, 0.91, 12.5], [11.88, 11.24, 12.49], [10.71, 5.59, 12.15], [5.6, 2.42, 1.88], [11.26, 14.67, 1.56], [8.31, 8.26, 9.59], [8.78, 14.69, 8.43], [14.39, 11.43, 10.78], [5.73, 15.27, 5.3], [6.96, 6.33, 3.65], [12.98, 11.39, 0.57], [9.82, 12.27, 9.29], [4.32, 4.62, 0.83], [14.13, 8.46, 12.97], [8.38, 11.26, 12.59], [5.63, 11.38, 12.02], [0.36, 11.16, 6.88], [6.1, 2.66, 5.83], [14.82, 4.69, 5.99], [7.36, 15.01, 11.22], [1.94, 6.23, 14.24], [1.0, 0.44, 6.55], [5.43, 8.43, 14.04], [11.42, 9.59, 4.44], [8.7, 7.42, 0.23], [3.58, 5.7, 5.36], [6.55, 4.18, 13.79], [7.15, 14.84, 2.7], [14.83, 4.31, 11.77], [0.25, 13.87, 2.84], [13.89, 2.72, 9.63], [13.53, 13.89, 9.78], [11.42, 7.63, 0.86], [14.92, 6.58, 10.02], [14.04, 1.46, 15.15], [2.44, 2.14, 8.3], [1.55, 12.43, 9.4], [2.86, 0.52, 0.3], [5.85, 0.17, 13.59], [3.4, 12.5, 5.86], [13.24, 11.37, 3.37], [7.17, 12.31, 6.13], [10.79, 3.48, 15.15], [0.2, 12.89, 13.73], [11.32, 5.9, 8.06], [3.03, 8.5, 1.93], [3.6, 0.84, 11.46], [2.37, 4.86, 2.96], [5.25, 11.67, 0.37], [10.6, 0.42, 12.01], [13.61, 1.6, 6.47], [12.89, 14.24, 5.84]]}}, "density": {"method": "The volume that VASP's r²SCAN+rVV10 gave after the learned potential's quench.", "known_error": "It was about 4% under the measured density in 32 chalcogenide glasses and films.", "g_per_cm3": 5.45}, "thermal_conductivity": {"method": "Calculated by the harmonic theory of Allen and Feldman, in r²SCAN+rVV10 without spin, by our plane-wave PAW DFT code. That relaxed the cell's atoms again at its volume, to 0.003 eV/Å, and found its force constants by perturbation theory, at 300 eV and Γ. They were interpolated to 4×4×4 wavevectors, with the long-ranged forces of the Born charges. A mode's diffusivity sums its couplings to the others by the heat flux, and we gave that sum's delta function a Gaussian's standard deviation of 0.27 meV, which is four spacings of the lower half of the modes. The modes have Bose–Einstein statistics, and the structure is frozen at every temperature. Anharmonicity, the long free paths of sound waves, any electrons' heat and a film's interfaces are left out.", "known_error": "It usually reads low, and it failed its check on changes. For about 35 chalcogenide glasses and films at room temperature, it gave a median of about 0.75 of the measured value, and 0.6 to 1.15 for eight in ten. Most bulk selenides read about 0.7, as did Ge₂Sb₂Te₅, the best-measured film, while one laboratory's films and two Te-rich glasses mostly read high. It followed the changes among bulk Ge–Ga–Se glasses, but among like tellurides it did worse than assuming none. Other temperatures are unchecked, and many such glasses soften or crystallise below 600 K.", "cautions": ["Some of these results are doubtful; see the notes after them."], "at_300_k_w_per_m_k": 0.133, "along_x_y_and_z_at_300_k_w_per_m_k": [0.143, 0.115, 0.14], "by_temperature_w_per_m_k": {"100 K": 0.126, "150 K": 0.13, "200 K": 0.132, "250 K": 0.132, "300 K": 0.133, "400 K": 0.133, "500 K": 0.133, "600 K": 0.133}, "notes_on_the_results": {"cautions": ["In this cell, some interpolated modes away from Γ are imaginary, and are left out."]}}, "dielectric_response": {"method": "Perturbation theory in r²SCAN+rVV10 by our DFT code, on one shifted k-point, with the ions' part from the harmonic modes at Γ. One soft mode can dominate that part in a cell.", "known_error": "These weren't checked against measurements, and defect levels in a quenched cell's gap can inflate them. In 99 chalcogenide cells the electronic constant was a median 6% above that of a method in VASP, and the static one 9%. In this cell, the program warned that the k-points may be too few for this response.", "electronic_dielectric_constant": 17.9, "static_dielectric_constant": 42.4, "mean_born_charges_e": {"Ge": 2.2, "Sb": 2.8, "Te": -0.53}}, "run_times": ["r²SCAN+rVV10 relaxation, perturbation theory with a field and Allen–Feldman sums in our DFT code (98 atoms): 3,261 s on 16 vCPUs (AMD EPYC)."]}